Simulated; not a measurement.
{"step": "Mo(CH2CHCH2)Cp(CO)2* → Mo(cyclo[CCHCHCHCH])(CH2CHCH2)(CO)2* + H*", "covered_by": "CO*, 16 in the cell, or 9.1 a nm²", "abbreviations": {"Cp": "cyclopentadienyl, C5H5"}, "face": "Mo(110)", "about": "Part of a network of reactions for the thermal atomic layer deposition of Mo on itself. The slab was cut from the crystal at rev-vdW-DF2's lattice (a = 3.149 Å), and is 6.7 Å thick, with its lowest 50% of atoms held. In rev-vdW-DF2's tests of this slab with Cl, CO and an adatom, a finer k-mesh than the energies' moved an energy of adsorption by up to 0.03 eV (1.5%), a wider cell (where the site was the same) by 0.02 eV (0.8%), and more held layers by 0.02 eV (0.9%), where the percentages are of those energies' mean size. ", "method": "Plane-wave PAW DFT in our DFT code. rev-vdW-DF2 made the structures and vibrations, from starts that learned potentials proposed, and r²SCAN+rVV10, optB88-vdW and RPBE are single points on those structures. optB88-vdW is close kin to rev-vdW-DF2, so their agreement shows little. RPBE has no dispersion, so it binds large fragments too weakly, to the slab and to each other. A star marks what is adsorbed. Energies are electronic, with no zero-point energy unless they say so. PET-MAD ran with D3 dispersion. The slab is Mo100, with its lowest 50 atoms held, in a cell of 1.75 nm² by 27.5 Å, with a dipole correction. Its k-mesh is 2×2 shifted for structures and 3×3 for energies, which are extrapolated from a Gaussian smearing of 0.2 eV. Each energy had a search for lower electronic states. rev-vdW-DF2's also tested for a magnet, and the other methods have spin only where it found one. In a bond or a structure the slab's atoms are marked (s) and the layer's (l), and z is from the slab's highest atom under the layer alone. Atoms count as bonded within 1.22 times the sum of their covalent radii plus 0.1 Å, and hollows of different stacking aren't told apart. Wavenumbers are with the slab held still, so by the reduced mass the stretch of a bond to one of its atoms is too low, by up to about half where that atom is much the lighter. The layer is held still too, so the stretch of a heavy atom's bond to one of its light atoms can be several times too low. The layer's copies are spectators, and whatever the equation names is added to them. Every structure has that same count, which stay whole on the slab but are arranged anew, and its energy is taken against the layer alone, as its own search arranged it, which needn't be the lowest way. What is added can squeeze the spectators into the rest of a small cell, which can cost more than on a wide face at this coverage. Only a metal atom that is added, bare or in a complex, may bond to spectators, and not if one of its ligands is their like. Any other bond to one counts as another species, and so as another step. Whether such a layer would form, or last at a process's temperature, isn't tested here. Each reactant and product is at its lowest found, in a cell of its own with the whole layer. But Mo(CH2CHCH2)Cp(CO)2* was sought by landing the free molecule, so a lower form may lie behind a barrier. A path may pass through such a form, and the values still count from the given one.", "the_layer_alone_in_rev-vdW-DF2": {"copies_by_their_bonds": {"C to 1 Mo": 5, "C to 3 Mo": 4, "C to 2 Mo": 3, "C to 2 Mo; O to 1 Mo": 2, "C to 3 Mo; O to 1 Mo": 1, "C to 4 Mo; O to 2 Mo": 1}}, "search": "The learned potential PET-MAD began 18 scans and 40 guesses with the bonds half made, tried tops in 112 further arrangements of the spectators, and refined the lowest. Another search began from a low pose of Mo(CH2CHCH2)Cp(CO)2* that DFT had relaxed, and DFT also tried pulling that apart. DFT tried only the lowest few paths, and a lower one may exist. Moves between sites, of the spectators too, are taken to be faster than the step.", "known_errors": ["Against 15 barriers of small molecules on Ru, Rh, Ir and NiAl, derived from measurements (three are those of functionals that match molecular beams, one of them RPBE), the mean absolute error was 0.41 eV (46% of the mean size) in rev-vdW-DF2, 0.50 (55%) in r²SCAN+rVV10, 0.35 (39%) in optB88-vdW and 0.16 (18%) in RPBE. On average rev-vdW-DF2 put the 7 from the gas 0.56 eV (77%) too low, the 5 splittings on the surface 0.29 eV (31%) too low and the 3 recombinations 0.28 eV (22%) too high. In rev-vdW-DF2, 29 differences between them of over 0.2 eV (0.87 on average) were 58% off, and 86% had the right sign. So rev-vdW-DF2 missed our pass mark (0.2 eV and 25%, with differences under 50% off and 85% right in sign). RPBE met it. Trends between faces are barely tested. No measured case had a halogen, a precursor or a large ligand, or was on Mo or a silicide.", "In all 26 whole reactions that were checked against tabulated enthalpies (of metal halides, carbonyls and RuO₄), all four methods put the way from the gaseous precursor to the film too far uphill, by a mean 1.6 to 1.9 eV a molecule (47% to 57% of the mean size). Their spread doesn't show this error, and how it's shared among the steps is unknown.", "That check is of clean faces. Among spectators only two values were checked, water's binding among O on Ru and CO's barrier to burning among O on Rh (with 0.44 of a layer, against the measured 0.5), and the mean absolute error was 0.18 eV (20% of the mean size) in rev-vdW-DF2, 0.33 (37%) in r²SCAN+rVV10, 0.18 (21%) in optB88-vdW and 0.27 (30%) in RPBE. These are too few for a pass.", "A lower arrangement may exist. A fragment that is no step's reactant has seldom had such a start.", "Of 161 random states and tops on covered faces, a search twice as long from another seed found one lower by over 0.1 eV for 29 (18%), by 1.12 eV at most, and only a higher one for 25. It found one for 1 of the 2 that had none.", "In 14 random cases with no spin in the narrower cells, VASP's r²SCAN+rVV10 gave the saddles' heights over their two ends within 0.008 eV of this program's on average (1.0% of their mean size), and 0.04 eV at worst."], "outcome": "The top is a saddle that was converged on DFT's forces, with a negative curvature along its mode. DFT relaxations from its two sides gave the structures before and after it. Those could stop at 0.05 eV/Å, so either may be a shelf and no true minimum.", "top_above_the_reactants_eV": {"covered": {"rev-vdW-DF2": 2.26, "r²SCAN+rVV10": 2.26, "optB88-vdW": 2.46, "RPBE": 2.63, "range": "0.37 eV, 15% of their mean size (0.20 eV without RPBE)"}, "clean": {"rev-vdW-DF2": 0.95, "r²SCAN+rVV10": 1.1, "optB88-vdW": 1.05, "RPBE": 1.28}}, "top_above_the_free_molecule_eV": {"covered": {"rev-vdW-DF2": -0.73, "r²SCAN+rVV10": -1.13, "optB88-vdW": -0.3, "RPBE": 3.9, "range": "5.03 eV, 332% of their mean size (0.83 eV without RPBE)", "signs": "differ, but only by RPBE's"}, "clean": {"rev-vdW-DF2": -4.22, "r²SCAN+rVV10": -4.65, "optB88-vdW": -3.81, "RPBE": -1.05}}, "rise_of_the_top_from_the_clean_face_eV": {"rev-vdW-DF2": 3.5, "r²SCAN+rVV10": 3.52, "optB88-vdW": 3.51, "RPBE": 4.95, "range": "1.45 eV, 37% of their mean size (0.02 eV without RPBE)", "signs": "agree"}, "rates": {"about": "By transition-state theory, at kT/h over the highest in free energy of the top and the two sides, with no tunnelling, diffusion or count of equivalent paths. Where two fragments meet, a constant is per site, and is to be multiplied by both coverages. The adsorbate's atoms vibrate harmonically on a rigid slab, with imaginary modes and those under 50 cm⁻¹ raised to that, which understates the entropy of what is loosely bound. They leave out the layer's own vibrations and the entropy of its arrangements. The products apart have no energy here, so no rise to them is counted.", "°C": [200, 300, 400], "forward": {"rev-vdW-DF2_zero_point_change_to_the_top_eV": -0.15, "rev-vdW-DF2_prefactor_over_the_top_at_300_°C_per_s": "2.9e+13", "log10_rate_constant_per_s": {"rev-vdW-DF2": [-9.1, -5.1, -2.2], "r²SCAN+rVV10": [-9.2, -5.1, -2.3], "optB88-vdW": [-11.3, -6.9, -3.8], "RPBE": [-13.1, -8.3, -5.0], "range": [4.0, 3.2, 2.8], "range_without_RPBE": [2.2, 1.8, 1.6]}}, "from_the_gas": {"about": "Of an ideal gas that is trapped at every collision, and then either leaves or takes this step, on 15 sites a nm². It assumes a free way to where the path begins, which may be a ready hole in the layer, so the real chance may be orders of magnitude lower.", "collisions_per_site_and_s_at_10_Pa": [5000.0, 4600.0, 4200.0], "log10_chance_per_collision_if_the_way_in_is_free": {"rev-vdW-DF2": [0.0, -0.6, -1.5], "r²SCAN+rVV10": [0.0, 0.0, 0.0], "optB88-vdW": [-3.3, -4.1, -4.7], "RPBE": [-48.1, -41.1, -36.1], "range": [48.1, 41.1, 36.1], "range_without_RPBE": [3.3, 4.1, 4.7]}}}, "in_rev-vdW-DF2": {"apart": {"Mo(CH2CHCH2)Cp(CO)2*": "Mo to 3 Mo; C to 2 Mo (×2); H to 1 Mo; C to 1 Mo; C to 3 Mo (×2); O to 2 Mo (×2)"}, "along_the_path": {"before": {"eV_against_the_top_on_the_structures_mesh": -0.45, "parting_C12–H13_Å": 1.08, "bonded": "Mo to 3 Mo; C to 1 Mo; C to 2 Mo (×2); H to 1 Mo; C to 3 Mo; O to 2 Mo"}, "top": {"eV_against_the_top_on_the_structures_mesh": 0.0, "parting_C12–H13_Å": 1.38, "bonded": "Mo to 3 Mo; C to 1 Mo; C to 2 Mo (×3); H to 1 Mo; H to 2 Mo; C to 3 Mo; O to 2 Mo"}, "after": {"eV_against_the_top_on_the_structures_mesh": -0.91, "parting_C12–H13_Å": 2.44, "bonded": "Mo to 4 Mo; C to 1 Mo; C to 2 Mo (×3); H to 1 Mo; H to 3 Mo; C to 3 Mo; O to 2 Mo"}}, "at_the_top": {"bonds_to_the_slab_Å": {"Mo1–Mo(s)": [2.68, 2.92, 3.08], "C2–Mo(s)": [2.31], "C5–Mo(s)": [2.38, 2.44], "C7–Mo(s)": [2.16, 2.45], "H8–Mo(s)": [2.1], "C12–Mo(s)": [2.39, 2.65], "H13–Mo(s)": [1.95, 2.06], "C22–Mo(s)": [2.07, 2.31, 2.38], "O23–Mo(s)": [2.14, 2.33]}, "own_bonds_Å": {"Mo1–C2": 2.31, "C2–C5": 1.52, "C5–C7": 1.5, "Mo1–C10": 2.28, "Mo1–C12": 2.17, "C10–C12": 1.46, "C12–H13": 1.38, "Mo1–C14": 2.31, "C12–C14": 1.45, "Mo1–C16": 2.44, "C14–C16": 1.42, "Mo1–C18": 2.41, "C10–C18": 1.42, "C16–C18": 1.42, "Mo1–C20": 2.07, "C20–O21": 1.14, "Mo1–C22": 2.08, "C22–O23": 1.33}, "bader_charge_e": -1.46, "bader_charges_e": {"Mo1": 1.17, "C2": -0.45, "C5": -0.33, "C7": -0.38, "C10": -0.15, "C12": -0.39, "C14": -0.09, "C16": -0.07, "C18": -0.09, "C20": 0.95, "O21": -1.06, "C22": -0.15, "O23": -1.06}, "work_function_eV": {"the_layer_alone": 6.41, "with_it": 5.57}, "wavenumbers_cm-1": "764i 77 88 110 124 157 170 212 214 262 265 281 288 302 312 318 349 351 371 393 406 426 431 445 455 553 563 579 612 615 654 740 748 816 828 846 851 879 897 942 951 989 1029 1055 1069 1077 1101 1102 1146 1149 1173 1233 1253 1312 1357 1370 1378 1396 1416 2025 2771 2954 2994 3008 3026 3049 3130 3138 3148", "to_the_nearest_spectators_Å": ["H3–O(l) 2.10", "H6–O(l) 2.22", "H9–O(l) 2.27"], "structure_Å": "Mo1 0.00 0.00 2.20; C2 1.08 2.03 2.36; H3 0.24 2.34 2.99; H4 1.89 1.61 2.96; C5 1.62 3.32 1.75; H6 1.15 4.19 2.22; C7 3.11 3.35 1.66; H8 3.50 2.32 1.84; H9 3.66 3.98 2.38; C10 -2.16 0.70 2.47; H11 -2.72 1.51 2.01; C12 -2.06 -0.67 1.96; H13 -2.42 -1.63 1.05; C14 -1.56 -1.48 3.06; H15 -1.39 -2.55 3.05; C16 -1.32 -0.61 4.16; H17 -0.93 -0.92 5.13; C18 -1.65 0.72 3.80; H19 -1.58 1.60 4.43; C20 1.32 -0.83 3.57; O21 1.84 -1.43 4.39; C22 0.72 -1.69 1.24; O23 1.07 -2.94 1.56; Mo(s) -0.98 -0.80 -0.17; Mo(s) 1.78 -0.67 -0.22; Mo(s) 0.85 1.81 0.07; Mo(s) 2.66 4.34 -0.21; Mo(s) 3.65 1.85 -0.20; Mo(s) -3.68 -0.73 -0.13; Mo(s) -0.09 -3.31 -0.20; Mo(s) 2.60 -3.36 -0.13; O(l) -1.40 3.61 2.65; O(l) 0.19 6.12 2.74; O(l) 2.91 6.10 2.68"}}, "notes": ["In RPBE the reactant lies above the free molecule at this structure, so barriers and rates from that state mean little there."], "doubts": ["The barrier to getting through the layer from the gas has no estimate here, and may be what limits this step.", "Some of these results are doubtful; see the notes after them."], "notes_on_the_results": {"doubts": ["On PET-MAD 19 of 112 starts of Mo(CH2CHCH2)Cp(CO)2* on the clean face broke up, so it may split as it lands. Its state is only the lowest that stayed whole."]}, "run_times": ["a search for a fragment's layers with the learned potential PET-MAD (166 atoms): 9,360 s on 16 vCPUs (AMD EPYC).", "anneals by molecular dynamics, and relaxations with a learned potential, and not DFT (132 atoms): 78 s on one shared H100.", "relaxations with a learned potential, and not DFT (132 atoms): 2 s on one shared H100.", "rev-vdW-DF2 relaxation of a slab in our DFT code, 4 runs (132 atoms): 332 to 587 s each on 16 vCPUs (AMD EPYC, Intel Xeon).", "rev-vdW-DF2 single point on a slab in our DFT code, with a search for lower electronic states, 2 runs (132 atoms): 164 to 453 s each on 16 vCPUs (AMD EPYC, Intel Xeon).", "a search for a fragment's poses with the learned potential PET-MAD (123 atoms): 1,533 s on 16 vCPUs (AMD EPYC).", "a search for a step's saddles with the learned potential PET-MAD, 3 runs (123 to 155 atoms): 1,959 to 3,853 s each on 16 vCPUs (AMD EPYC, Intel Xeon).", "a search for a fragment's poses among spectators with the learned potential PET-MAD (155 atoms): 2,182 s on 16 vCPUs (Intel Xeon).", "rev-vdW-DF2 search for a saddle and its ends in our DFT code, with the learned potential PET-MAD choosing the steps, 3 runs (155 atoms): 2,724 to 8,133 s each on 16 vCPUs (Intel Xeon).", "a run of our DFT code that needed more memory, 2 runs (132 to 155 atoms): 203 to 240 s each on 16 vCPUs (AMD EPYC, Intel Xeon).", "rev-vdW-DF2 single point on a slab in our DFT code, with a search for lower electronic states, 2 runs (132 to 155 atoms): 891 to 1,333 s each on 32 vCPUs (Intel Xeon).", "r²SCAN+rVV10 single point on a slab in our DFT code, with a search for lower electronic states, 2 runs (132 to 155 atoms): 353 to 905 s each on 16 vCPUs (AMD EPYC, Intel Xeon).", "optB88-vdW single point on a slab in our DFT code, with a search for lower electronic states, 2 runs (132 to 155 atoms): 149 to 203 s each on 16 vCPUs (AMD EPYC, Intel Xeon).", "RPBE single point on a slab in our DFT code, with a search for lower electronic states, 2 runs (132 to 155 atoms): 164 to 350 s each on 16 vCPUs (Intel Xeon).", "rev-vdW-DF2 force constants of an adsorbate by finite differences in our DFT code, 4 runs (155 atoms): 1,443 to 2,383 s each on 16 vCPUs (AMD EPYC, Intel Xeon)."]}